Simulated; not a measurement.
{"formula": "Ba2TaN3", "space_group": "C2/c", "property": "surface energy and band edges", "of": {"face": "(0 1 0)", "termination": "2 Ba, with 2 N at 0.48 Å, 2 Ba at 0.99 Å and 2 N at 1.27 Å beneath it as cut"}, "method": {"name": "r²SCAN on a slab, with HSE06 for the band edges that are marked so", "program": "dft", "known_error": "In our tests on ten faces, ionisation energies were on average 0.4 eV off in HSE06 and 0.8 in r²SCAN, and up to 1.1 and 1.7 too low (MgO), and seven faces' affinities 0.3 and 0.4 eV off on average, and up to 0.9 and 1.2; the surface energy is untested."}, "notes": ["The band edges are the crystal's own, and leave out the face's states in the gap.", "The slab is bare and stoichiometric. A learned potential (PET-OMat) chose its cut and starting positions, from which r²SCAN relaxed it, with its middle held. A reconstruction may have been missed.", "The values leave out spin–orbit coupling.", "The remaining notes are on the crystal's structure and ground state.", "One of its competing phases is an azide, and r²SCAN makes azides too stable beside N₂. So an azide can seem stable though the real one would release energy by giving off N₂.", "The gap in r²SCAN is typically 20 to 30% too narrow, by our tests."], "values": {"surface_energy_J_per_m2": 0.53, "ionisation_energy_eV": 2.32, "electron_affinity_eV": -0.06, "ionisation_energy_hse06_eV": 2.68, "electron_affinity_hse06_eV": -0.31, "filled_surface_states_above_valence_top_eV": 0.11, "tensile_surface_stress_averaged_over_directions_N_per_m": 1.1, "outer_atoms_move_out_from_slab_middle_A": {"Ba": -0.12}}, "structure": {"cell": {"a": 6.171, "b": 11.853, "c": 13.303, "beta": 91.19}, "sites": [["Ba", "8f", 0.2435, 0.1141, 0.4238], ["Ba", "8f", 0.2495, 0.1977, 0.859], ["Ta", "8f", 0.2403, 0.4972, 0.3336], ["N", "4e", 0, 0.0072, 0.25], ["N", "4e", 0, 0.5599, 0.25], ["N", "8f", 0.1911, 0.3428, 0.3713], ["N", "8f", 0.2255, 0.0903, 0.0503]], "relaxed_in": "r²SCAN", "starting_structure": "a calculated one from the Materials Project", "slab": {"atoms": 72, "thickness_A": 17.8, "surface_cell": {"a": 6.17, "b": 13.3, "gamma": 88.8}}}, "ground_state": {"method": "r²SCAN", "program": "dft", "energy_above_hull_meV_per_atom": 0, "magnetic_order": "none"}, "notes_on_the_results": {"notes": ["The slab's lowest empty level lies 0.7 eV below the crystal's conduction band. It isn't counted as a state of the face, since it is bound by under 0.7 eV, if at all, and so probably spreads into the vacuum.", "The cut breaks 9.7 Ba–N (2.79 to 2.82 Å) bonds per nm², besides 4.9 Ba–N (3.56 Å) contacts, for the two new faces together."]}, "run_times": {"this_property": ["The learned potential PET-OMat, first guess at the structure, which DFT may not use (24 atoms): 15 s on 4 vCPUs (AMD EPYC).", "The learned potential PET-OMat, screening and relaxations of candidate slabs, 3 runs (at most 128 atoms): from 37 s (1 face) to 8.4 min (16 faces) on 16 vCPUs, summing to 11 min.", "r²SCAN relaxation in a fixed cell, 5 runs (cell with vacuum): from 13 s (24 atoms, 9 k-points, 5 steps) to 51 s (48 atoms, 6 k-points, 8 steps) on 16 vCPUs (AMD EPYC), summing to 2.8 min.", "r²SCAN single point, 6 runs: from 10 s (24 atoms, 12 k-points, cell with vacuum) to 44 s (72 atoms, 8 k-points, cell with vacuum) on 16 vCPUs (AMD EPYC), summing to 2.4 min.", "r²SCAN single point, 4 runs: from 17 s (24 atoms, 4 k-points, cell with vacuum) to 33 s (48 atoms, 2 k-points, cell with vacuum) on 4 vCPUs (AMD EPYC), summing to 1.8 min.", "r²SCAN single point with band energies, 2 runs (cell with vacuum): 44 s (48 atoms, 12 k-points, bands at 20 k-points) and 71 s (72 atoms, 8 k-points, bands at 17 k-points) on 16 vCPUs (AMD EPYC).", "r²SCAN single point with band energies (24 atoms, 24 k-points, bands at 1 k-point): 22 s on 4 vCPUs (AMD EPYC).", "HSE06 single point with band energies (24 atoms, 24 k-points, bands at 3 k-points): 28 s on 32 vCPUs (AMD EPYC).", "HSE06 single point, 2 runs (cell with vacuum): 3.7 min (24 atoms, 4 k-points) and 6.2 min (48 atoms, 2 k-points) on 16 vCPUs (AMD EPYC).", "Together these used 8.0 vCPU-hours.", "These runs were for 3 cuts of its faces together."]}}